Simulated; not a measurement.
{"formula": "V3Pd2", "space_group": "I4/mmm", "property": "magnetic ground state among collinear orders", "method": {"name": "r²SCAN", "program": "dft", "known_error": "On metals of V to Ni other than oxides and halides in our tests, it told rightly whether a magnet has a net moment or is an antiferromagnet in 82 of 96, made strong magnets' net moments 14% too large on average, and gave moments to 13 of 22 that have no magnetic order. Its competing phases and elements may have used any of our builds. Put on one zero, their energies agreed within 0.13 meV per atom in nine of ten, but about one magnetic run in fifty ended in another state."}, "notes": ["The moments are spins alone, and a site's is that within a sphere whose radius is about 0.4 of its atom's shortest bond.", "A label such as V2 counts that element's sites, in the structure's order.", "Plain r²SCAN's moments in the antiferromagnetic metals that we tested were about right where the measured ones are large, but 1 to 2 μB too high where those are about 2 μB or less. Plain r²SCAN also gives moments, small or large, to many metals that have no magnetic order."], "caution": "Some of these results are doubtful; see the notes after them.", "structure": {"cell": {"a": 2.995, "c": 15.686}, "sites": [["V", "2a", 0, 0, 0], ["V", "4e", 0, 0, 0.4084], ["Pd", "4e", 0, 0, 0.1895]], "relaxed_in": "r²SCAN", "starting_structure": "a calculated one from the Open Quantum Materials Database"}, "values": {"magnetic_order": "antiferromagnetic", "kind_of_order_is_decided_in_this_method": true, "net_moment_μB_per_formula_unit": 0.0, "site_moments_μB": {"V2": [1.14, -1.14]}, "list_of_orders": [{"order": "the ground state's order (spins opposed in all of the V2–V2 pairs at 2.87 Å)", "energy_meV_per_magnetic_atom": -10.0}, {"order": "no moments", "energy_meV_per_magnetic_atom": 0}]}, "ground_state": {"method": "r²SCAN", "program": "dft", "energy_above_hull_meV_per_atom": 0}, "notes_on_the_results": {"notes": ["By their coarse meshes of k-points, the list's energies can be several meV off.", "Spins are opposed in all of the V2–V2 pairs at 2.87 Å and in all at 2.99 Å.", "This is the lowest state found from eight collinear starts. The list's distances and energies, per magnetic atom, are from rougher runs with fewer k-points, on the structure relaxed from parallel spins. With the two compared states relaxed and with the full k-points, this state lies 16.2 meV per magnetic atom below the state without moments. The atoms that count as magnetic here are 2/3 of the V."]}}